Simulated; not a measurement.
{"formula": "CaMnCoC2", "space_group": "I-4m2", "property": "orbital make-up of the electronic states", "method": {"name": "r²SCAN, with Löwdin's projections of the states", "program": "our DFT code", "known_error": "In our tests on 61 crystals, our DFT code and VASP agreed within 0.05 eV on a centre and 1 point on a share nine times in ten, but another choice of orbitals often changes a share by 10 to 60% of itself, and typically moves a centre by 0.1 eV, or by 0.3 for an early metal's d and 0.7 for a metal's p."}, "notes": ["Our DFT code projects the states on free atoms' orbitals, made orthogonal by Löwdin's method, and our own script averages over energy, so counts and shares are approximate.", "A shell's centre is the mean energy of the middle 80% of its filled states, over all its element's atoms, and its marks are the means around their 10% and 90% points. Its count includes its share of the bonds, so a formally empty shell has one too.", "Energies are from the Fermi level, and states are counted down to −12 eV, or −17 for C 2p. A shell may have gaps between its marks, so its centre is a mean and needn't be a level. Weight in a distant band can pull a mark far out, and the centre too.", "Densities of states are of both spins, and are converged to about 5%, except beside narrow peaks and in dips. Those at the Fermi level are averaged over about 0.1 eV, so beside a steep edge they take in its tail.", "The rest of the states lies in shells that aren't named, such as most elements' outer s, or in no orbital, as between the atoms. Most metals' empty p shells aren't projected on, so their neighbours' counts and shares take in part of that weight.", "The empty d shell of Ca is projected on for the shares, and not for the counts.", "The d shell of Ca is wide enough to take in part of the neighbours' states, so its weight at the Fermi level can be too high.", "The remaining notes are on the crystal's structure and ground state.", "r²SCAN puts the magnetic metals Cr, Fe and Co too low in energy beside many of their compounds, so one that has been made can seem unstable, most of all where that element is among its competing phases.", "r²SCAN can give a metal moments that are too large, or that the real one lacks, and can choose the wrong order."], "caution": "The crystal's structure or ground state is in some doubt; see the notes after the results.", "values": {"filled_shells": {"Mn 3d": {"electrons_per_atom": 5.8, "centre_eV": -3.08, "lower_mark_eV": -6.1, "upper_mark_eV": -0.8}, "Co 3d": {"electrons_per_atom": 7.8, "centre_eV": -2.64, "lower_mark_eV": -5.3, "upper_mark_eV": -0.8}, "C 2p": {"electrons_per_atom": 3.5, "centre_eV": -4.46, "lower_mark_eV": -6.1, "upper_mark_eV": -2.0}}, "states_at_the_fermi_level_per_eV_per_atom": 0.51, "mean_states_per_eV_per_atom_in_ranges_from_the_fermi_level": {"−1.5 to 0 eV": 0.65, "−0.3 to 0 eV": 0.43, "0 to 0.3 eV": 0.56, "0 to 1.5 eV": 0.51}, "shares_at_the_fermi_level_percent": {"Mn 3d": 36, "Co 3d": 30, "C 2p": 18, "Ca 3d": 10, "the rest": 6}, "states_at_the_fermi_level_per_eV_per_atom_of_its_element": {"Ca 3d": 0.26, "Mn 3d": 0.93, "Co 3d": 0.76, "C 2p": 0.23}}, "structure": {"cell": {"a": 3.447, "c": 10.068}, "sites": [["Ca", "2a", 0, 0, 0], ["Mn", "2c", 0, 0.5, 0.25], ["Co", "2d", 0, 0.5, 0.75], ["C", "4e", 0, 0, 0.3374]], "relaxed_in": "r²SCAN", "starting_structure": "a calculated one from the Alexandria database"}, "ground_state": {"method": "r²SCAN", "program": "our DFT code", "energy_above_hull_meV_per_atom": 160, "magnetic_order": "antiferromagnetic", "kind_of_order_is_decided_in_this_method": false}, "notes_on_the_results": {"notes": ["Within 1.5 eV of the Fermi level the density of states, per eV and atom and averaged over about 0.1 eV, is highest (1.02) at −1.15 eV. It stays above half of that from −2.18 to −0.68 eV, which reaches beyond those 1.5 eV. Within 1.5 eV of the Fermi level it is lowest (0.29) at +0.75 eV.", "The remaining notes are on the crystal's structure and ground state.", "The magnetic order is undecided, since the lowest states are too close to rank with confidence."]}, "run_times": {"this_property": ["Our DFT code, r²SCAN single point with density of states, 2 runs (10 atoms, 400 k-points, 2,527-point k-mesh for the density of states, spin-polarised): 65 to 81 s each on 16 vCPUs (AMD EPYC).", "Of these, the runs added for the analysis of the shells (methods run: r²SCAN) used 22 vCPU-minutes.", "Of these, the runs added for the analysis of the Fermi level (methods run: r²SCAN) used 17 vCPU-minutes.", "A calculation may also rest on runs that weren't added for it."]}}